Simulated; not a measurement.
{"formula": "Ba8Rh3Au2", "space_group": "C2/m", "property": "orbital make-up of the electronic states", "method": {"name": "r²SCAN, with Löwdin's projections of the states", "program": "our DFT code", "known_error": "In our tests on 61 crystals, our DFT code and VASP agreed within 0.05 eV on a centre and 1 point on a share nine times in ten, but another choice of orbitals often changes a share by 10 to 60% of itself, and typically moves a centre by 0.1 eV, or by 0.3 for an early metal's d and 0.7 for a metal's p."}, "notes": ["Our DFT code projects the states on free atoms' orbitals, made orthogonal by Löwdin's method, and our own script averages over energy, so counts and shares are approximate.", "A shell's centre is the mean energy of the middle 80% of its filled states, over all its element's atoms, and its marks are the means around their 10% and 90% points. Its count includes its share of the bonds, so a formally empty shell has one too.", "Energies are from the Fermi level, and states are counted down to −12 eV, or −17 for Ba 5p. A shell may have gaps between its marks, so its centre is a mean and needn't be a level. Weight in a distant band can pull a mark far out, and the centre too.", "Densities of states are of both spins, and are converged to about 5%, except beside narrow peaks and in dips. Those at the Fermi level are averaged over about 0.1 eV, so beside a steep edge they take in its tail.", "The rest of the states lies in shells that aren't named, such as most elements' outer s, or in no orbital, as between the atoms. Most metals' empty p shells aren't projected on, so their neighbours' counts and shares take in part of that weight.", "The empty d shell of Ba is projected on for the shares, and not for the counts.", "The d shell of Ba is wide enough to take in part of the neighbours' states, so its weight at the Fermi level can be too high.", "These states are calculated without spin–orbit coupling, which would split Au 5d and Ba 5p.", "The remaining notes are on the crystal's structure and ground state.", "r²SCAN can give a metal moments that are too large, or that the real one lacks, and can choose the wrong order."], "caution": "The crystal's structure or ground state is in some doubt; see the notes after the results.", "values": {"filled_shells": {"Ba 5p": {"electrons_per_atom": 6.0, "centre_eV": -13.84, "lower_mark_eV": -14.1, "upper_mark_eV": -13.6}, "Rh 4d": {"electrons_per_atom": 9.1, "centre_eV": -1.48, "lower_mark_eV": -1.9, "upper_mark_eV": -1.2}, "Au 5d": {"electrons_per_atom": 9.9, "centre_eV": -4.51, "lower_mark_eV": -4.6, "upper_mark_eV": -4.4}}, "states_at_the_fermi_level_per_eV_per_atom": 0.54, "mean_states_per_eV_per_atom_in_ranges_from_the_fermi_level": {"−1.5 to 0 eV": 1.36, "−0.3 to 0 eV": 0.68, "0 to 0.3 eV": 0.42, "0 to 1.5 eV": 0.82}, "shares_at_the_fermi_level_percent": {"Ba 5d": 58, "Rh 4d": 6, "the rest": 35}, "states_at_the_fermi_level_per_eV_per_atom_of_its_element": {"Ba 5d": 0.51, "Rh 4d": 0.13, "Au 5d": 0.015}}, "structure": {"cell": {"a": 15.029, "b": 9.117, "c": 7.709, "beta": 90.58}, "sites": [["Ba", "4i", 0.1091, 0, 0.3287], ["Ba", "4i", 0.3886, 0, 0.6474], ["Ba", "8j", 0.1157, 0.2394, 0.8308], ["Rh", "2a", 0, 0, 0], ["Rh", "4h", 0, 0.2613, 0.5], ["Au", "4i", 0.2565, 0, 0.999]], "relaxed_in": "r²SCAN", "starting_structure": "a calculated one from the Alexandria database"}, "ground_state": {"method": "r²SCAN", "program": "our DFT code", "energy_above_hull_meV_per_atom": 33, "magnetic_order": "ferromagnetic", "kind_of_order_is_decided_in_this_method": false}, "notes_on_the_results": {"notes": ["Within 1.5 eV of the Fermi level the density of states, per eV and atom and averaged over about 0.1 eV, is highest (4.45) at −1.45 eV. It stays above half of that from −1.68 to −1.18 eV, which reaches beyond those 1.5 eV. Within 1.5 eV of the Fermi level it is lowest (0.24) at −0.65 eV.", "The remaining notes are on the crystal's structure and ground state.", "The magnetic order is undecided, since no order with opposed spins was tried."]}, "run_times": {"this_property": ["Our DFT code, r²SCAN single point with density of states, 4 runs (13 atoms, 9×9×9 k-mesh for the density of states, spin-polarised): from 3.0 min to 8.4 min (both of those: 7×7×7 k-mesh) on 16 vCPUs, summing to 23 min.", "Of these, the runs added for the analysis of the shells (methods run: r²SCAN) used 2.4 vCPU-hours.", "Of these, the runs added for the analysis of the Fermi level (methods run: r²SCAN) used 3.7 vCPU-hours.", "A calculation may also rest on runs that weren't added for it."]}}